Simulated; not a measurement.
{"material": "amorphous Mg₀.₅Si₀.₅O₀.₉₁N₀.₃₉ on GaN", "family": "amorphous insulators on GaN and silicon carbide", "design": {"channel": "GaN", "host": "Mg", "guest": "Si", "share": 0.5, "nitrogen": 0.3}, "what": "one cell of amorphous Mg₀.₅Si₀.₅O₀.₉₁N₀.₃₉", "formula": "Mg28N22O51Si28", "method": "Quenched from the melt with the learned potential PET-MAD, which also gave the vibrations, and relaxed with its cell in r²SCAN (our DFT code). The gap with vibrations is from one snapshot, so its difference from the gap at rest is noisy. A gap is at Γ. It passes over one filled level for every 20 anions, and up to as many empty ones that are spread over fewer than ten atoms. The optical permittivity is from r²SCAN in VASP.", "check_against_measurements": {"summary": "Barriers for holes were compared with 18 photoemission values from three groups, mostly of simple oxides on GaN. A change of insulator within one group's values was 0.63 eV off, against 1.03 eV for predicting no change, but among the metal oxides alone it was hardly better than predicting no change. Barriers for electrons failed the same check (1.6 eV off, no better than no change), and oxynitrides, the interface's own dipole and the other properties are unchecked.", "properties": {"barrier for holes": {"bar": "missed, with an error in a change of 0.63 eV, where 0.5 was allowed and predicting no change gives 1.03", "least_change_taken_as_resolved": "0.65 eV"}}, "failed": {"barrier for electrons": "an error in a change of 1.63 eV, against a bar of 0.50 and 1.60 for predicting no change"}}, "known_limit": "Against 12 measured cases on GaN and SiC, ten of this method's conduction edges were within about 0.8 eV, as often high as low. MgO's was about 3 eV too low, and that of an oxide of Al and Ti 1.5 eV too high. So a change in the barrier for electrons between insulators was no better than predicting none.", "caveats": ["By our own rule, a cell is partly crystallised if its cations' strongest Bragg peak is over half a perfect crystal's. Glassy ones have 0.15 to 0.4 of it, and some lie between.", "The hybrid's gaps of these glasses can miss those of real films by about 2 eV either way. Silica's is 9.9 eV against a measured 8.9 (Afanas'ev and Stesmans, 2000), and MgO's barriers on GaN are 2.3 eV for holes and 0.1 for electrons, against a measured 1.2 and 2.8 (Supardan and colleagues, 2019)."], "quench_ps": 13.8, "partly_crystallised": false, "density_g_cm3": 2.7, "optical_permittivity_zz": 2.856, "gap_ev": {"r2scan": 3.41, "hse06": 4.316, "dielectric_dependent_pbe0": 5.95, "dielectric_dependent_pbe0_with_vibrations": 5.757}, "cations": {"Mg": {"anions_around": 4.679, "median_bond_angstrom": 2.091}, "Si": {"anions_around": 4.0, "median_bond_angstrom": 1.671}}, "largest_force_left_ev_angstrom": 0.032, "structure_from_learned_potential": {"lattice_angstrom": [[11.717, 0.0, 0.0], [0.0, 11.717, 0.0], [0.0, 0.0, 11.717]], "sites_fractional": [["N", 0.4016, 0.884, 0.5672], ["Mg", 0.1087, 0.3526, 0.4748], ["Si", 0.5137, 0.7898, 0.8469], ["O", 0.9675, 0.6782, 0.5029], ["O", 0.863, 0.222, 0.4871], ["Mg", 0.7732, 0.3309, 0.257], ["Si", 0.6945, 0.4604, 0.7007], ["Mg", 0.4247, 0.5842, 0.2644], ["N", 0.4499, 0.22, 0.1394], ["O", 0.655, 0.3112, 0.1521], ["O", 0.3862, 0.4327, 0.1913], ["Mg", 0.322, 0.2628, 0.5307], ["O", 0.454, 0.3671, 0.4632], ["O", 0.1269, 0.14, 0.78], ["O", 0.086, 0.3272, 0.9366], ["N", 0.6178, 0.4291, 0.8173], ["N", 0.9121, 0.9844, 0.154], ["Si", 0.5228, 0.8609, 0.4953], ["Si", 0.3746, 0.5839, 0.7267], ["N", 0.2442, 0.6416, 0.751], ["Mg", 0.0765, 0.8154, 0.5211], ["N", 0.6428, 0.8337, 0.8064], ["N", 0.4589, 0.9253, 0.1448], ["O", 0.295, 0.054, 0.937], ["O", 0.757, 0.5832, 0.7261], ["Mg", 0.2654, 0.7992, 0.6528], ["Si", 0.9153, 0.4772, 0.3149], ["O", 0.6338, 0.6574, 0.1962], ["O", 0.5154, 0.8241, 0.3586], ["Si", 0.2571, 0.5806, 0.501], ["O", 0.8738, 0.4402, 0.1823], ["O", 0.2994, 0.8327, 0.9944], ["O", 0.0417, 0.803, 0.3428], ["Mg", 0.6173, 0.9559, 0.0644], ["O", 0.8021, 0.4339, 0.385], ["N", 0.4011, 0.1047, 0.5024], ["Si", 0.1423, 0.2422, 0.6793], ["N", 0.904, 0.1732, 0.8066], ["O", 0.9914, 0.0563, 0.6336], ["Mg", 0.4606, 0.0199, 0.6659], ["Mg", 0.2238, 0.7495, 0.3325], ["O", 0.1549, 0.501, 0.5474], ["Si", 0.495, 0.4921, 0.5039], ["Mg", 0.6502, 0.7065, 0.686], ["O", 0.6213, 0.2076, 0.5287], ["O", 0.0595, 0.7818, 0.6834], ["N", 0.9927, 0.946, 0.855], ["Mg", 0.4012, 0.3035, 0.315], ["Si", 0.0016, 0.0682, 0.7777], ["Mg", 0.0474, 0.6055, 0.6319], ["O", 0.6869, 0.0914, 0.1547], ["Mg", 0.9597, 0.3489, 0.0649], ["Si", 0.9217, 0.7237, 0.3815], ["Mg", 0.7864, 0.8955, 0.2444], ["O", 0.9127, 0.6157, 0.2865], ["Mg", 0.3999, 0.0707, 0.0684], ["O", 0.2497, 0.3217, 0.377], ["O", 0.1911, 0.5326, 0.9522], ["Si", 0.1726, 0.4068, 0.0066], ["O", 0.8614, 0.4127, 0.9378], ["O", 0.2091, 0.8918, 0.7939], ["N", 0.7161, 0.6026, 0.9966], ["N", 0.8765, 0.2, 0.2596], ["Si", 0.5646, 0.1462, 0.8679], ["O", 0.5991, 0.0617, 0.7574], ["Mg", 0.7278, 0.3323, 0.5077], ["O", 0.6132, 0.4768, 0.5832], ["Mg", 0.9754, 0.3739, 0.822], ["Mg", 0.1926, 0.4393, 0.2773], ["N", 0.362, 0.7364, 0.2035], ["Si", 0.0748, 0.8391, 0.8081], ["Mg", 0.8403, 0.5699, 0.8754], ["O", 0.216, 0.716, 0.5085], ["O", 0.2671, 0.2886, 0.708], ["Si", 0.8429, 0.1086, 0.1559], ["O", 0.8593, 0.1804, 0.0332], ["N", 0.7354, 0.8347, 0.0839], ["O", 0.4965, 0.4116, 0.9877], ["O", 0.2932, 0.3303, 0.006], ["N", 0.3843, 0.5594, 0.5777], ["O", 0.022, 0.5494, 0.7959], ["N", 0.4891, 0.6676, 0.7721], ["O", 0.0357, 0.4336, 0.3536], ["O", 0.0136, 0.0673, 0.4077], ["O", 0.0842, 0.7326, 0.8995], ["Si", 0.5435, 0.1223, 0.46], ["Mg", 0.6438, 0.6967, 0.3652], ["N", 0.1816, 0.9606, 0.5361], ["Si", 0.7023, 0.9575, 0.7732], ["Si", 0.8819, 0.131, 0.3868], ["Si", 0.0908, 0.0704, 0.5309], ["O", 0.1178, 0.4151, 0.1312], ["O", 0.0314, 0.326, 0.6752], ["O", 0.5324, 0.5691, 0.3943], ["Si", 0.6547, 0.7178, 0.0667], ["Si", 0.4111, 0.864, 0.2686], ["O", 0.271, 0.5747, 0.359], ["O", 0.6203, 0.7748, 0.5388], ["O", 0.7771, 0.954, 0.662], ["O", 0.8005, 0.0208, 0.3812], ["O", 0.5359, 0.0606, 0.9696], ["Si", 0.406, 0.8, 0.0797], ["O", 0.5916, 0.9871, 0.4857], ["Si", 0.3161, 0.9755, 0.4783], ["Si", 0.4121, 0.349, 0.0828], ["Mg", 0.8873, 0.2311, 0.6469], ["Mg", 0.565, 0.5743, 0.9093], ["O", 0.7643, 0.0128, 0.897], ["N", 0.5156, 0.7446, 0.9949], ["Si", 0.5877, 0.1942, 0.1863], ["N", 0.3032, 0.9206, 0.343], ["Mg", 0.2804, 0.2104, 0.8613], ["O", 0.3917, 0.4612, 0.7951], ["Mg", 0.0295, 0.9582, 0.2774], ["Mg", 0.8757, 0.9101, 0.9966], ["Si", 0.4881, 0.3736, 0.841], ["Mg", 0.791, 0.585, 0.1547], ["N", 0.4585, 0.2342, 0.8353], ["N", 0.7963, 0.7877, 0.3778], ["O", 0.4218, 0.8992, 0.8224], ["O", 0.787, 0.3661, 0.6618], ["O", 0.555, 0.1679, 0.3226], ["Mg", 0.7559, 0.9142, 0.5024], ["N", 0.1496, 0.1982, 0.5433], ["Si", 0.1413, 0.6116, 0.8483], ["O", 0.6849, 0.2169, 0.9026], ["Si", 0.8085, 0.1492, 0.905], ["Mg", 0.699, 0.3839, 0.9762], ["Si", 0.301, 0.925, 0.8917]]}, "structure_after_r2scan": {"lattice_angstrom": [[11.545, -0.094, 0.09], [-0.094, 11.746, 0.082], [0.09, 0.082, 11.752]], "sites_fractional": [["N", 0.4006, 0.8854, 0.5683], ["Mg", 0.105, 0.3528, 0.4751], ["Si", 0.5127, 0.7882, 0.8482], ["O", 0.9637, 0.6761, 0.5018], ["O", 0.8681, 0.2266, 0.482], ["Mg", 0.7738, 0.3285, 0.259], ["Si", 0.6985, 0.4631, 0.6988], ["Mg", 0.4361, 0.5869, 0.2607], ["N", 0.4499, 0.2186, 0.1414], ["O", 0.659, 0.311, 0.1487], ["O", 0.3907, 0.4335, 0.1902], ["Mg", 0.3229, 0.2635, 0.5297], ["O", 0.4582, 0.3675, 0.4636], ["O", 0.1265, 0.1367, 0.7777], ["O", 0.0872, 0.3245, 0.9366], ["N", 0.6205, 0.4311, 0.8162], ["N", 0.9154, 0.9852, 0.1529], ["Si", 0.5229, 0.8621, 0.4954], ["Si", 0.375, 0.5829, 0.7283], ["N", 0.2443, 0.6418, 0.7524], ["Mg", 0.0755, 0.8139, 0.5211], ["N", 0.6447, 0.8339, 0.8088], ["N", 0.4587, 0.9255, 0.1439], ["O", 0.2907, 0.0513, 0.938], ["O", 0.7633, 0.5855, 0.7233], ["Mg", 0.264, 0.7973, 0.6543], ["Si", 0.9144, 0.4808, 0.3134], ["O", 0.6247, 0.6539, 0.196], ["O", 0.5162, 0.825, 0.3594], ["Si", 0.2572, 0.5793, 0.5031], ["O", 0.8747, 0.443, 0.1825], ["O", 0.294, 0.832, 0.999], ["O", 0.0444, 0.8025, 0.3425], ["Mg", 0.6187, 0.9576, 0.0597], ["O", 0.7985, 0.435, 0.3834], ["N", 0.4013, 0.1054, 0.4989], ["Si", 0.1426, 0.2412, 0.6778], ["N", 0.9022, 0.1707, 0.8039], ["O", 0.9884, 0.0558, 0.6316], ["Mg", 0.4631, 0.0241, 0.6606], ["Mg", 0.2242, 0.7459, 0.3347], ["O", 0.151, 0.5002, 0.5496], ["Si", 0.4964, 0.4928, 0.5055], ["Mg", 0.6543, 0.7097, 0.6872], ["O", 0.6234, 0.2059, 0.5316], ["O", 0.0561, 0.779, 0.6837], ["N", 0.9869, 0.9422, 0.852], ["Mg", 0.4029, 0.306, 0.3162], ["Si", 0.9981, 0.0652, 0.7746], ["Mg", 0.04, 0.6016, 0.6314], ["O", 0.6879, 0.091, 0.1531], ["Mg", 0.9578, 0.346, 0.0675], ["Si", 0.9211, 0.7246, 0.3805], ["Mg", 0.7844, 0.8984, 0.2442], ["O", 0.9098, 0.6189, 0.2854], ["Mg", 0.3961, 0.0699, 0.0691], ["O", 0.2496, 0.3239, 0.3771], ["O", 0.1881, 0.5325, 0.9535], ["Si", 0.1731, 0.4048, 0.0069], ["O", 0.8608, 0.411, 0.94], ["O", 0.2066, 0.8892, 0.7959], ["N", 0.7165, 0.6057, 0.996], ["N", 0.8829, 0.2016, 0.2545], ["Si", 0.5628, 0.1468, 0.8668], ["O", 0.599, 0.0624, 0.7582], ["Mg", 0.7274, 0.3352, 0.5079], ["O", 0.6158, 0.4782, 0.5833], ["Mg", 0.9741, 0.3686, 0.8227], ["Mg", 0.195, 0.4414, 0.2766], ["N", 0.3606, 0.7368, 0.2068], ["Si", 0.0698, 0.8359, 0.8076], ["Mg", 0.8436, 0.5687, 0.8759], ["O", 0.2161, 0.7142, 0.5101], ["O", 0.2689, 0.2884, 0.7061], ["Si", 0.8465, 0.1087, 0.1543], ["O", 0.8618, 0.1806, 0.031], ["N", 0.733, 0.8346, 0.0872], ["O", 0.5021, 0.4078, 0.988], ["O", 0.295, 0.3305, 0.0075], ["N", 0.3844, 0.5572, 0.5802], ["O", 0.0194, 0.5461, 0.7969], ["N", 0.4905, 0.6675, 0.7724], ["O", 0.0355, 0.4389, 0.3536], ["O", 0.0165, 0.0682, 0.4053], ["O", 0.0769, 0.7283, 0.8992], ["Si", 0.5462, 0.1238, 0.4587], ["Mg", 0.6444, 0.6993, 0.3665], ["N", 0.1797, 0.9601, 0.5373], ["Si", 0.7025, 0.9594, 0.7753], ["Si", 0.8862, 0.1344, 0.3836], ["Si", 0.0909, 0.0706, 0.5296], ["O", 0.1183, 0.4109, 0.1324], ["O", 0.0315, 0.3242, 0.6748], ["O", 0.5351, 0.5708, 0.3961], ["Si", 0.6516, 0.7173, 0.0665], ["Si", 0.4112, 0.8641, 0.2692], ["O", 0.2753, 0.5731, 0.3625], ["O", 0.6213, 0.7784, 0.5403], ["O", 0.777, 0.9587, 0.662], ["O", 0.8002, 0.0259, 0.3805], ["O", 0.5324, 0.0615, 0.9694], ["Si", 0.4034, 0.8003, 0.0817], ["O", 0.5924, 0.9889, 0.4831], ["Si", 0.3157, 0.9755, 0.478], ["Si", 0.4139, 0.3477, 0.0844], ["Mg", 0.8857, 0.2294, 0.6437], ["Mg", 0.5647, 0.5739, 0.9088], ["O", 0.7607, 0.013, 0.9009], ["N", 0.5122, 0.743, 0.996], ["Si", 0.5894, 0.1938, 0.1847], ["N", 0.3031, 0.9206, 0.3443], ["Mg", 0.2771, 0.2081, 0.8599], ["O", 0.3909, 0.4618, 0.8005], ["Mg", 0.0336, 0.958, 0.2764], ["Mg", 0.8752, 0.908, 0.9984], ["Si", 0.489, 0.3736, 0.8408], ["Mg", 0.7865, 0.5837, 0.1542], ["N", 0.4577, 0.2348, 0.8339], ["N", 0.7973, 0.7919, 0.3775], ["O", 0.4206, 0.8961, 0.8252], ["O", 0.7901, 0.3682, 0.6594], ["O", 0.5635, 0.1731, 0.3232], ["Mg", 0.758, 0.9168, 0.5027], ["N", 0.1505, 0.1981, 0.543], ["Si", 0.1384, 0.61, 0.8484], ["O", 0.6845, 0.2175, 0.9026], ["Si", 0.8076, 0.1491, 0.906], ["Mg", 0.6959, 0.3822, 0.9774], ["Si", 0.298, 0.9227, 0.8938]]}, "run_times": ["r²SCAN and HSE06 on the channel's crystal in our DFT code (4 atoms): 11 s on 16 vCPUs (Intel Xeon).", "melt, quench and vibrations of the glass with PET-MAD, 6 runs (129 atoms): 1,989 to 4,084 s each on 4 vCPUs (AMD EPYC).", "r²SCAN relaxation of the glass in our DFT code, 6 runs (129 atoms): 101 to 520 s each on 16 vCPUs (AMD EPYC, Intel Xeon).", "levels of the glass in our DFT code, once with HSE06 and twice with dielectric-dependent PBE0, 6 runs (129 atoms): 189 to 385 s each on 16 vCPUs (AMD EPYC, Intel Xeon).", "melt and quench of the insulator on the channel with PET-MAD, 10 runs (314 atoms): 998 to 2,123 s each on 16 vCPUs (AMD EPYC, Intel Xeon).", "r²SCAN relaxation of the stack in our DFT code, 10 runs (404 atoms): 343 to 2,618 s each on 16 vCPUs (AMD EPYC, Intel Xeon)."]}